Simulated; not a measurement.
{"formula": "BaCdSbF", "space_group": "P4/nmm", "property": "quasiparticle band gap", "method": {"name": "G₀W₀ from r²SCAN, without phonons or spin–orbit coupling, but for the values that name the coupling", "program": "dft", "known_error": "In our tests on 16 semiconductors with heavy atoms, none an oxide, G₀W₀ from r²SCAN missed the measured band gap by 0.2 eV on average without spin–orbit coupling, and by 0.13 with it."}, "notes": ["For the gap with spin–orbit coupling, each band edge is moved as the coupling moves it in r²SCAN.", "Excitons absorb light below this gap: in our calculations on halides by 0.1 eV in a network with a narrow gap, as in PbI₂, and by 0.5 to 2.3 eV where the gap is wide or the complexes are separate, as in NaCl, LiF and Cs₂TiBr₆.", "The DFT code gives the quasiparticle levels, and our own scripts extrapolate them in plane waves and k-points and interpolate them onto a denser mesh of k-points."], "caution": "Some of these results are doubtful; see the notes after them.", "values": {"band_gap_eV": 1.07, "gap_type": "direct, or nearly so", "valence_top_at": "Γ", "conduction_bottom_at": "Γ", "least_direct_gap_eV": 1.07, "numerical_error_eV": 0.06, "quasiparticle_weight_at_valence_top": 0.78, "quasiparticle_weight_at_conduction_bottom": 0.8, "gap_between_the_same_states_in_r²SCAN_eV": 0.57, "gap_between_the_same_states_with_bare_exchange_eV": 5.1, "band_gap_with_spin_orbit_eV": 0.87, "least_direct_gap_with_spin_orbit_eV": 0.87}, "structure": {"origin_choice": 2, "cell": {"a": 4.595, "c": 9.659}, "sites": [["Ba", "2c", 0.25, 0.25, 0.3601], ["Cd", "2a", 0.75, 0.25, 0], ["Sb", "2c", 0.25, 0.25, 0.8126], ["F", "2b", 0.75, 0.25, 0.5]], "relaxed_in": "r²SCAN+rVV10", "starting_structure": "a measured one from the Crystallography Open Database"}, "ground_state": {"method": "r²SCAN+rVV10", "program": "dft", "energy_above_hull_meV_per_atom": 0, "band_gap_eV": 0.56, "band_gap_with_spin_orbit_eV": 0.36, "magnetic_order": "none"}, "notes_on_the_results": {"notes": ["G₀W₀ starts from r²SCAN without rVV10, whose gap on this structure is 0.57 eV.", "Other k-points, in another valley or along a flat band, lie so near an edge in energy that whether the gap is direct is too close to tell. Taken at face value, the valence band is about as high at Z as at Γ.", "On 72 k-points, with the screening and the empty bands cut off at 100 eV, G₀W₀'s gap is an unconverged 1.03 eV. Extrapolating the mesh, from 36 and 72 points, changes that by +0.01 eV. Extrapolating the basis, by runs with harder PAW files and cutoffs of up to 260 eV on a coarser mesh, and by a remainder that is fitted to higher cutoffs in small cells, changes it by +0.02 eV. The numerical error is about ±0.06 eV, mostly from the basis."]}, "run_times": {"this_property": ["G₀W₀@r²SCAN quasiparticle energies with their ground state, 4 runs (8 atoms): from 13 s (4 k-points, 515 bands, 100 eV screening cutoff) to 58 s (4 k-points, 1,040 bands, 165 eV screening cutoff) on 4 vCPUs, summing to 2.3 min.", "G₀W₀@r²SCAN quasiparticle energies with their ground state, 2 runs (8 atoms): 16 s (72 k-points, 515 bands, 100 eV screening cutoff) and 51 s (4 k-points, 2,000 bands, 260 eV screening cutoff) on 16 vCPUs.", "r²SCAN+rVV10 single point with band energies (8 atoms, 100 k-points, bands at 14 k-points): 6 s on 4 vCPUs (AMD EPYC 9R45).", "r²SCAN single point, 2 runs (8 atoms): 10 s (75 k-points) and 10 s (192 k-points) on 4 vCPUs.", "r²SCAN single point with band energies, 6 runs (8 atoms, 100 k-points): from 9 s (bands at 3 k-points) to 31 s (bands at 72 k-points) on 4 vCPUs, summing to 78 s.", "r²SCAN+SOC single point with band energies (8 atoms, 72 k-points, with a search for the band edges over many further k-points): 32 s on 4 vCPUs (AMD EPYC 9R14).", "Together these used 36 vCPU-minutes."]}}